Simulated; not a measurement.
{"formula": "Sr3Ce2ZrP6", "space_group": "C2/m", "property": "electric field gradients and quadrupole couplings", "method": {"name": "r²SCAN+rVV10", "program": "dft", "known_error": "In our tests on 74 crystals, 83 quadrupole couplings of various elements lay typically 10% from the measured ones, and within 25% four times in five, though small ones can be far off."}, "notes": ["The gradients are for atoms at rest. Vzz is the tensor's principal value of largest size. A coupling is the size of eQVzz/h, for the isotope's tabulated quadrupole moment Q (Stone, IAEA, INDC(NDS)-0833, 2021). A site's number counts its element's sites in the structure's order.", "Spin–orbit coupling is left out, which can move the gradients at and beside Ce. In our tests it moved some heavy elements' by next to nothing, and Bi's in Bi₂Se₃ by over half.", "The remaining notes are on the crystal's structure and ground state.", "r²SCAN leaves the 4f electron of trivalent Ce at the Fermi level, which can make an insulator a metal. A partly filled 4f shell has several states in r²SCAN, and a calculation can end in one that is up to 0.1 eV per atom above the lowest."], "caution": "The crystal's structure or ground state is in some doubt; see the notes after the results.", "values": {"sites": {"Sr1": {"Vzz_1e21_V_per_m2": 2.92, "asymmetry": 0.78, "Vzz_axis": "at 78° to its shortest bond (to P)", "isotope": "87Sr", "quadrupole_coupling_size_MHz": 21.5, "highest_NQR_line_MHz": 3.41}, "Sr2": {"Vzz_1e21_V_per_m2": -2.36, "asymmetry": 0.48, "Vzz_axis": "along c", "isotope": "87Sr", "quadrupole_coupling_size_MHz": 17.4, "highest_NQR_line_MHz": 2.85}, "Ce": {"Vzz_1e21_V_per_m2": null}, "Zr": {"Vzz_1e21_V_per_m2": 0.62, "asymmetry": 0.11, "isotope": "91Zr", "quadrupole_coupling_size_MHz": 2.63, "highest_NQR_line_MHz": 0.787}, "P1": {"Vzz_1e21_V_per_m2": 1.08, "asymmetry": 0.6}, "P2": {"Vzz_1e21_V_per_m2": 1.08, "asymmetry": 0.65}}}, "structure": {"cell": {"a": 7.122, "b": 12.336, "c": 7.295, "beta": 109.02}, "sites": [["Sr", "2a", 0, 0, 0], ["Sr", "4g", 0, 0.332, 0], ["Ce", "4h", 0, 0.1664, 0.5], ["Zr", "2d", 0, 0.5, 0.5], ["P", "4i", 0.2509, 0, 0.7156], ["P", "8j", 0.2324, 0.3393, 0.7154]], "relaxed_in": "r²SCAN+rVV10", "starting_structure": "a calculated one from the Alexandria database"}, "ground_state": {"method": "r²SCAN+rVV10", "program": "dft", "energy_above_hull_meV_per_atom": 6, "magnetic_order": "none"}, "notes_on_the_results": {"notes": ["In 10²¹ V/m², Vzz comes out as +4.54 (asymmetry 0.02) at Ce. That isn't given as a value, since the f shell may be partly filled, and this calculation can't be relied on for which of its orbitals are filled.", "The remaining notes are on the crystal's structure and ground state.", "At its size, the gap in r²SCAN+rVV10 is typically 20 to 40% too narrow, by our tests, and can be under half the real one.", "Its Ce comes out tetravalent, with no moment, which is doubtful in a compound without N, O, F or Cl: in our tests Ce was trivalent in all 30 such compounds that had a gap and a measured structure, though most of their formulas ask for that. So the real crystal, if it exists, may have moments on Ce, and then a narrower gap or none, whatever the method's usual error."]}, "run_times": {"this_property": ["r²SCAN+rVV10 single point with electric field gradients (12 atoms, 135 k-points): 32 s on 16 vCPUs (Intel Xeon)."]}}